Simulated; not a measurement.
{"material": "amorphous Si₇₅Ba₂₅ oxide", "family": "silicate glasses and oxynitrides", "design": {"base": "Si", "second": "Ba", "second_percent": 25, "third": null, "third_percent": 0, "fourth": null, "fourth_percent": 0, "nitrogen": 0}, "nominal_atomic_percent": {"Ba": 9.09, "O": 63.64, "Si": 27.27}, "method": "One cell of this glass, which learned potentials quenched from the melt and DFT then relaxed. One cell's values scatter about the glass's. Springs kept the hot anions from pairing. So fast a quench leaves more disorder than a real glass has, and the composition may really crystallise or unmix. VASP then calculated the cells in r²SCAN+rVV10 at one k-point, without spin. A cell counts as relaxed if no force is over 0.15 eV/Å. A learned potential proposes how the ions follow a strain or a field, and directions in which it slides are pinned. That can leave one cell's modulus a fifth too high. The moduli are Voigt's averages, an upper bound. Neighbours are counted within 1.32 times the cation's usual distance to its three nearest anions, and their means are over the cations. The mean bond length averages each kind of bond's median. The formation energy is from the elements' crystals and molecules, whose runs had their own cutoff and k-meshes, with no correction. The electrons' responses are plain r²SCAN's. The spectrum is of independent electrons on a finer mesh, with the empty bands raised by HSE06's shift. Tauc's line is fitted where α is 30,000 to 200,000 per cm, and no gap is given where it ends well below the cells' lowest transitions. The index is at 633 nm, from ε∞ in a finite field, with that spectrum's dispersion.", "check_against_measurements": {"summary": "Against measurements on dense films and bulk glasses of oxides and oxynitrides, this method's mean error, and its root-mean-square error in a change, were: density 1% low and 5% (45 cases); Young's modulus 18% low and 21% (29 cases); index 1% high and 3% (34 cases); dielectric constant κ 3% low and 37% (76 cases); Tauc gap 13% low and 23% (31 cases, and 1 with no value). Over amorphous materials of all sorts, they were 1% high and 2% for 50 bond lengths, and 1% high and 13% for 53 coordination numbers. No formation energy or thermal conductivity was compared.", "properties": {"density": {"bar": "met", "least_change_taken_as_resolved": "12%"}, "Young's modulus": {"bar": "missed, with an error in a change of 21% (23% among films), against a bar of 11% and 64% for predicting no change", "least_change_taken_as_resolved": "26%"}, "refractive index": {"bar": "missed, with an error in a change of 4.1% among films, against a bar of 3.5% and 19% for predicting no change", "least_change_taken_as_resolved": "7%"}, "dielectric constant κ": {"bar": "missed, with an error in a change of 37% (45% among films), against a bar of 15% and 90% for predicting no change", "least_change_taken_as_resolved": "57%"}, "Tauc gap": {"bar": "missed, with an error in a change of 23%, against a bar of 9% and 39% for predicting no change", "least_change_taken_as_resolved": "26%"}, "mean bond length": {"bar": "missed, with an error in a change of 2.7% among films, against a bar of 2% and 22% for predicting no change", "least_change_taken_as_resolved": "4%"}, "mean coordination number": {"bar": "missed, with an error in a change of 13% (15% among films), against a bar of 10% and 69% for predicting no change", "least_change_taken_as_resolved": "17%"}}}, "atoms_in_the_cell": {"Ba": 9, "O": 63, "Si": 27}, "density_g_per_cm3": 3.192, "youngs_modulus_gpa": 62.725, "mean_coordination": 4.889, "mean_bond_length_angstrom": 2.098, "formation_energy_ev_per_atom": -3.102, "bulk_modulus_gpa": 44.517, "shear_modulus_gpa": 24.789, "failures": [], "structure_from_the_learned_potential": {"cubic_cell_side_angstrom": 11.625, "positions_angstrom": {"Ba": [[4.827, 3.204, 4.977], [9.801, 3.909, 5.136], [8.871, 5.328, 0.973], [4.978, 7.92, 1.462], [5.836, 10.377, 5.922], [4.312, 3.764, 0.351], [7.988, 1.851, 10.375], [9.418, 8.152, 3.977], [9.113, 10.861, 7.668]], "O": [[0.559, 0.695, 11.55], [5.619, 1.473, 11.29], [11.52, 0.907, 5.121], [10.301, 6.009, 9.281], [8.319, 2.028, 3.593], [5.94, 5.68, 11.487], [1.199, 7.853, 11.472], [2.127, 0.576, 6.715], [10.135, 7.293, 6.48], [11.459, 9.976, 10.698], [0.636, 7.629, 5.13], [5.17, 8.546, 4.145], [10.562, 10.094, 5.729], [8.281, 5.982, 4.713], [2.048, 8.48, 3.044], [1.911, 10.504, 1.371], [5.007, 11.287, 1.643], [4.555, 9.341, 8.419], [3.315, 3.41, 2.666], [9.073, 4.002, 8.002], [6.956, 4.239, 3.212], [7.873, 6.264, 7.491], [0.88, 7.029, 7.76], [5.539, 5.936, 4.528], [10.576, 5.656, 2.89], [9.68, 11.382, 3.615], [6.845, 3.871, 6.549], [6.428, 11.195, 8.61], [9.134, 8.277, 8.649], [9.507, 3.863, 10.602], [3.191, 6.993, 5.011], [3.8, 0.156, 8.677], [11.382, 9.002, 1.619], [2.188, 4.686, 7.816], [0.603, 3.607, 2.889], [0.633, 2.709, 6.72], [2.134, 2.235, 4.635], [5.903, 1.996, 2.556], [7.951, 8.738, 6.327], [3.171, 0.821, 0.14], [1.63, 1.345, 2.225], [8.03, 6.7, 10.438], [7.93, 2.948, 1.095], [5.808, 7.21, 9.246], [3.358, 6.966, 8.484], [10.194, 0.46, 9.733], [4.849, 10.571, 10.777], [3.211, 6.258, 0.585], [7.993, 0.361, 5.644], [0.671, 5.424, 0.87], [0.023, 5.194, 6.033], [7.131, 6.832, 2.513], [1.606, 5.954, 3.272], [0.506, 10.503, 3.617], [5.14, 7.563, 6.639], [7.083, 11.337, 3.228], [4.774, 0.481, 4.307], [11.574, 3.741, 8.955], [6.753, 4.687, 9.15], [2.2, 2.275, 8.742], [10.148, 7.827, 11.189], [1.669, 5.762, 10.078], [1.132, 11.515, 9.084]], "Si": [[1.865, 7.266, 4.142], [4.717, 7.745, 8.194], [1.802, 0.445, 0.918], [1.96, 2.703, 3.053], [7.327, 2.792, 2.529], [11.586, 11.543, 10.242], [6.562, 6.034, 10.083], [7.56, 4.671, 7.69], [1.751, 6.317, 11.617], [1.067, 9.615, 2.426], [5.003, 10.754, 9.142], [10.118, 4.376, 9.249], [7.023, 5.83, 3.765], [10.975, 11.081, 4.592], [0.415, 5.192, 2.487], [4.792, 7.31, 5.05], [11.466, 8.684, 11.624], [8.28, 0.449, 4.095], [8.687, 7.61, 7.151], [4.724, 0.266, 0.131], [9.433, 7.237, 9.849], [1.988, 6.141, 8.538], [1.22, 1.545, 5.774], [0.032, 6.712, 6.388], [5.605, 0.417, 2.969], [2.323, 0.69, 8.352], [1.224, 3.405, 8.059]]}}, "structure_relaxed_by_dft": {"cubic_cell_side_angstrom": 11.602, "positions_angstrom": {"Ba": [[4.823, 3.161, 5.007], [9.773, 3.857, 5.136], [8.859, 5.331, 0.971], [4.984, 7.88, 1.47], [5.825, 10.342, 5.891], [4.369, 3.755, 0.402], [7.961, 1.849, 10.336], [9.437, 8.086, 3.96], [9.095, 10.865, 7.627]], "O": [[0.531, 0.72, 11.551], [5.608, 1.47, 11.261], [11.442, 0.918, 5.087], [10.282, 6.001, 9.263], [8.347, 1.991, 3.466], [5.943, 5.703, 11.505], [1.219, 7.851, 11.431], [2.05, 0.533, 6.698], [10.108, 7.285, 6.472], [11.412, 9.978, 10.711], [0.627, 7.614, 5.114], [5.171, 8.509, 4.135], [10.533, 10.056, 5.696], [8.262, 5.949, 4.771], [2.07, 8.469, 3.048], [1.91, 10.488, 1.356], [4.962, 11.263, 1.621], [4.571, 9.338, 8.363], [3.337, 3.431, 2.711], [9.058, 3.992, 7.998], [6.962, 4.201, 3.269], [7.852, 6.261, 7.507], [0.866, 7.022, 7.745], [5.521, 5.895, 4.526], [10.547, 5.645, 2.922], [9.656, 11.307, 3.549], [6.83, 3.849, 6.564], [6.447, 11.201, 8.577], [9.115, 8.279, 8.631], [9.494, 3.851, 10.598], [3.184, 6.983, 5.028], [3.82, 0.178, 8.6], [11.378, 8.966, 1.639], [2.186, 4.685, 7.788], [0.612, 3.599, 2.88], [0.595, 2.696, 6.703], [2.115, 2.219, 4.639], [5.867, 1.987, 2.577], [7.923, 8.727, 6.302], [3.15, 0.819, 0.091], [1.678, 1.352, 2.221], [8.019, 6.706, 10.426], [7.785, 3.019, 1.034], [5.789, 7.21, 9.251], [3.345, 6.972, 8.474], [10.191, 0.485, 9.676], [4.836, 10.552, 10.721], [3.203, 6.224, 0.602], [7.989, 0.388, 5.576], [0.641, 5.446, 0.878], [0.012, 5.177, 6.018], [7.146, 6.792, 2.54], [1.612, 5.944, 3.269], [0.537, 10.504, 3.617], [5.151, 7.512, 6.635], [7.047, 11.303, 3.179], [4.724, 0.444, 4.292], [11.558, 3.74, 8.944], [6.738, 4.689, 9.16], [2.2, 2.268, 8.685], [10.137, 7.814, 11.179], [1.661, 5.745, 10.059], [1.173, 11.474, 9.119]], "Si": [[1.87, 7.253, 4.142], [4.713, 7.736, 8.179], [1.799, 0.457, 0.908], [1.977, 2.707, 3.062], [7.286, 2.792, 2.5], [11.564, 11.535, 10.233], [6.55, 6.042, 10.088], [7.546, 4.667, 7.698], [1.747, 6.303, 11.596], [1.089, 9.604, 2.431], [5.014, 10.751, 9.092], [10.105, 4.367, 9.246], [7.02, 5.794, 3.797], [10.939, 11.05, 4.558], [0.41, 5.185, 2.495], [4.788, 7.275, 5.05], [11.457, 8.672, 0.012], [8.269, 0.432, 4.019], [8.661, 7.604, 7.136], [4.699, 0.263, 0.104], [9.421, 7.236, 9.831], [1.979, 6.137, 8.522], [1.176, 1.528, 5.755], [0.021, 6.7, 6.374], [5.557, 0.402, 2.954], [2.317, 0.676, 8.323], [1.215, 3.404, 8.026]]}}, "run_times": ["melt and quench on the learned potential PET-MAD-S 1.6 (with VASP's single points, to correct its pressure), 6 runs (99 atoms): 4,988 to 10,899 s each on 4 vCPUs (AMD EPYC, Intel Xeon).", "r²SCAN+rVV10 relaxation in VASP, 6 runs (99 atoms): 509 to 932 s each on 16 vCPUs (AMD EPYC, Intel Xeon).", "r²SCAN response to a field in VASP, 4 runs (99 atoms): 1,117 to 1,963 s each on 16 vCPUs (AMD EPYC, Intel Xeon).", "r²SCAN response to a field in VASP (again, by damped steps, as the Born charges had missed their sum rule), 2 runs (99 atoms): 1,902 to 3,564 s each on 16 vCPUs (AMD EPYC).", "r²SCAN+rVV10 force constants in VASP, 4 runs (99 atoms): 403 to 579 s each on 16 vCPUs (AMD EPYC, Intel Xeon).", "r²SCAN+rVV10 elastic constants in VASP, 6 runs (99 atoms): 728 to 1,362 s each on 16 vCPUs (AMD EPYC, Intel Xeon).", "HSE06 levels in VASP, 4 runs (99 atoms): 156 to 357 s each on 16 vCPUs (AMD EPYC, Intel Xeon).", "r²SCAN optical spectrum in VASP, 4 runs (99 atoms): 549 to 1,049 s each on 16 vCPUs (AMD EPYC, Intel Xeon)."]}